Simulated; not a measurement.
{"formula": "MnGa2O4", "space_group": "Fd-3m", "property": "phonon spectrum", "method": {"name": "harmonic phonons by finite displacements in r²SCAN+U", "program": "The DFT code for the forces and phonopy 4.13 for the interpolation, with our own scripts for the force constants and sums", "known_error": "In our tests of r²SCAN on magnetic insulators, mostly with a U, the highest optical frequency at Γ, without any longitudinal shift, was typically 1% from the measured one and at worst 35% (17 crystals), and the entropy, which lacks the spins' part, up to 22% too low (4)."}, "notes": ["The force constants are from frozen waves at 3 distinct wavevectors, on a superlattice that is at least 11 Å across.", "The LO–TO splitting is from Born charges and ε∞ found by perturbation theory with PBEsol+U, on the crystal as relaxed in PBEsol+U, with a U of 3.9 eV on Mn, so the longitudinal modes and the highest frequency are less sure than the rest.", "The sums over the modes are given whether or not the crystal survives to each temperature, and leave out anharmonicity, thermal expansion and the spins' part.", "An instability between the calculated wavevectors could be missed, as could a weak one to a uniform strain.", "The Debye temperature is that of a Debye spectrum with the same mean frequency, and can lie far from the usual one, which rests on the sound waves.", "The dispersion's lines are in the reciprocal axes of the conventional cell, and run from Γ up to the wave that doubles the primitive cell. A point with * is interpolated, which is least sure for the lowest branches, and can make a real mode imaginary. At ζ = 0 the longitudinal modes have their shift for that direction.", "The remaining notes are on the crystal's structure and ground state.", "In our tests on oxides of divalent Mn or Ni, the gap in r²SCAN with a U was mostly too narrow, by up to 1.8 eV.", "r²SCAN+U can choose the wrong magnetic order, or give one to a crystal that really has none."], "structure": {"origin_choice": 2, "cell": {"a": 8.454}, "sites": [["Mn", "8a", 0.125, 0.125, 0.125], ["Ga", "16d", 0.5, 0.5, 0.5], ["O", "32e", 0.2642, 0.2642, 0.2642]], "relaxed_in": "r²SCAN+U (U = 1.7 eV on Mn)", "starting_structure": "a calculated one from the Open Quantum Materials Database"}, "values": {"has_imaginary_modes": false, "highest_frequency_cm-1": 705, "optical_frequencies_at_gamma_cm-1": [137, 137, 137, 180, 180, 180, 192, 192, 192, 212, 212, 294, 294, 294, 327, 327, 327, 351, 351, 386, 386, 386, 386, 386, 386, 389, 463, 463, 463, 530, 530, 552, 552, 552, 591, 591, 591, 689, 705], "frequencies_at_zone_boundary_cm-1": {"L": [82, 82, 129, 129, 134, 172, 172, 173, 200, 200, 210, 236, 242, 242, 267, 300, 300, 304, 304, 331, 357, 358, 358, 361, 389, 389, 427, 427, 467, 487, 487, 505, 505, 552, 554, 554, 579, 579, 618, 637, 689, 702], "X": [112, 112, 124, 124, 179, 179, 184, 184, 186, 186, 219, 219, 239, 239, 276, 276, 310, 310, 315, 315, 345, 345, 363, 363, 389, 389, 458, 458, 479, 479, 513, 513, 536, 536, 549, 549, 568, 568, 620, 620, 693, 693]}, "dispersion_cm-1": {"(ζ, 0, 0)": {"ζ = 0": [0, 0, 0, 137, 137, 137, 180, 180, 181, 192, 192, 192, 212, 212, 294, 294, 294, 327, 327, 342, 351, 351, 386, 386, 387, 387, 387, 389, 463, 463, 463, 504, 530, 530, 552, 552, 591, 591, 591, 645, 689, 705], "ζ = 1/2*": [74, 74, 126, 134, 134, 151, 169, 187, 187, 193, 200, 200, 203, 241, 299, 313, 313, 316, 316, 318, 328, 362, 379, 379, 385, 385, 395, 425, 478, 483, 483, 517, 517, 526, 551, 551, 584, 584, 604, 638, 688, 703], "ζ = 1": [112, 112, 124, 124, 179, 179, 184, 184, 186, 186, 219, 219, 239, 239, 276, 276, 310, 310, 315, 315, 345, 345, 363, 363, 389, 389, 458, 458, 479, 479, 513, 513, 536, 536, 549, 549, 568, 568, 620, 620, 693, 693]}, "(ζ, ζ, 0)": {"ζ = 0": [0, 0, 0, 137, 137, 137, 180, 180, 181, 192, 192, 192, 212, 212, 294, 294, 294, 327, 327, 342, 351, 351, 386, 386, 387, 387, 387, 389, 463, 463, 463, 504, 530, 530, 552, 552, 591, 591, 591, 645, 689, 705], "ζ = 1/2*": [76, 109, 133, 134, 144, 171, 171, 172, 186, 191, 211, 215, 228, 256, 292, 292, 304, 310, 316, 325, 347, 351, 359, 365, 385, 391, 432, 434, 469, 474, 495, 505, 518, 544, 549, 561, 575, 580, 610, 641, 686, 701], "ζ = 1": [112, 112, 124, 124, 179, 179, 184, 184, 186, 186, 219, 219, 239, 239, 276, 276, 310, 310, 315, 315, 345, 345, 363, 363, 389, 389, 458, 458, 479, 479, 513, 513, 536, 536, 549, 549, 568, 568, 620, 620, 693, 693]}, "(ζ, ζ, ζ)": {"ζ = 0": [0, 0, 0, 137, 137, 137, 180, 180, 181, 192, 192, 192, 212, 212, 294, 294, 294, 327, 327, 342, 351, 351, 386, 386, 387, 387, 387, 389, 463, 463, 463, 504, 530, 530, 552, 552, 591, 591, 591, 645, 689, 705], "ζ = 1/4*": [52, 52, 122, 136, 139, 139, 177, 177, 187, 187, 194, 198, 230, 230, 301, 301, 309, 317, 317, 321, 355, 355, 372, 377, 384, 384, 407, 407, 463, 471, 471, 522, 522, 529, 551, 551, 586, 586, 601, 646, 688, 704], "ζ = 1/2": [82, 82, 129, 129, 134, 172, 172, 173, 200, 200, 210, 236, 242, 242, 267, 300, 300, 304, 304, 331, 357, 358, 358, 361, 389, 389, 427, 427, 467, 487, 487, 505, 505, 552, 554, 554, 579, 579, 618, 637, 689, 702]}}, "density_of_states": {"bin_width_cm-1": 40, "percent_of_modes": [0, 1, 3, 8, 13, 6, 4, 10, 9, 9, 2, 6, 7, 7, 6, 4, 1, 5]}, "mean_frequency_cm-1": 362, "mean_frequency_by_element_cm-1": {"Mn": 214, "Ga": 234, "O": 463}, "debye_temperature_of_the_mean_frequency_K": 694, "widest_gap_cm-1": 40, "branch_groups": [{"branches": 40, "range_cm-1": [0, 646], "kinetic_energy_percent": {"O": 55, "Ga": 30, "Mn": 15}}, {"branches": 2, "range_cm-1": [686, 705], "kinetic_energy_percent": {"O": 97}}], "zero_point_energy_meV_per_atom": 67.3, "vibrational_free_energy_meV_per_atom": {"50 K": 67, "100 K": 66, "200 K": 59, "298 K": 44, "600 K": -37, "1000 K": -200}, "vibrational_entropy_J_per_K_mol_atoms": {"50 K": 0.7, "100 K": 3.5, "200 K": 11.0, "298 K": 17.8, "600 K": 32.8, "1000 K": 44.9}, "isochoric_heat_capacity_J_per_K_mol_atoms": {"50 K": 1.9, "100 K": 6.8, "200 K": 14.8, "298 K": 19.1, "600 K": 23.2, "1000 K": 24.3}, "isochoric_specific_heat_at_298_K_J_per_g_K": 0.516, "mean_on_site_force_constant_N_per_m": {"Mn": 182, "Ga": 273, "O": 220}, "rms_displacement_along_one_axis_at_298_K_Å": {"Mn": 0.072, "Ga": 0.065, "O": 0.071}, "rms_displacement_along_one_axis_at_0_K_Å": {"Mn": 0.041, "Ga": 0.036, "O": 0.052}}, "ground_state": {"method": "r²SCAN+U", "program": "dft", "energy_above_hull_meV_per_atom": 0, "magnetic_order": "antiferromagnetic"}, "notes_on_the_results": {"notes": ["The optical frequencies at Γ are without the shift of the longitudinal modes, which takes none above the highest.", "The zone's boundary is listed only where a wave doubles the cell. The softest mode there has 60% of its kinetic energy on Ga, 21% on O and 18% on Mn, and moves the atoms mostly across the wavevector. Ga moves furthest.", "The forces are those of its calculated antiferromagnetic order at 0 K."]}, "run_times": {"this_property": ["r²SCAN+U single point (14 atoms, 6×6×6 k-mesh, spin-polarised): 21 s on 4 vCPUs (AMD EPYC).", "r²SCAN+U single point, 14 runs (spin-polarised): from 21 s (14 atoms, 6×6×6 k-mesh) to 76 s (28 atoms, 108 k-points) on 16 vCPUs (AMD EPYC), summing to 11 min.", "PBEsol+U single point, 2 runs (14 atoms, spin-polarised): 11 s (4×4×4 k-mesh) and 13 s (7×7×7 k-mesh) on 4 vCPUs (AMD EPYC).", "PBEsol+U relaxation (14 atoms, 4×4×4 k-mesh, spin-polarised, 5 steps): 14 s on 4 vCPUs (AMD EPYC).", "PBEsol+U single point with band energies, 2 runs (14 atoms, 7×7×7 k-mesh, spin-polarised): 14 s (bands at 9 k-points) and 19 s (bands at 33 k-points) on 4 vCPUs (AMD EPYC).", "PBEsol+U DFPT permittivity and Born charges with their ground state (14 atoms, 5×5×5 k-mesh, 6×6×6 k-mesh for the field's response in a reduced basis, spin-polarised): 82 s on 16 vCPUs (AMD EPYC).", "phonopy, phonon spectrum and thermal properties from given force constants (14 atoms): 3 s on 4 vCPUs (AMD EPYC).", "phonopy, phonon density of states from given force constants (14 atoms): 3 s on 4 vCPUs (AMD EPYC).", "phonopy, phonon dispersion from given force constants (14 atoms): 2 s on 4 vCPUs (AMD EPYC).", "Together these used 3.4 vCPU-hours."]}}